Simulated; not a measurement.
{"formula": "Sr3Ni4Zn2", "space_group": "C2/m", "property": "plasma frequency and Fermi velocity", "method": {"name": "r²SCAN", "program": "The DFT code and BoltzTraP2 26.3.1", "known_error": "In our tests on 28 metals, its plasma frequencies missed the measured ones by 13% in the median and were mostly too high, most of all in the magnets Fe and FeSn, at 1.7 and 2.6 times the measured."}, "notes": ["BoltzTraP2 interpolated the bands from 2684 irreducible k-points. The sums over the Fermi surface are at 300 K, without spin–orbit coupling. The plasma frequency is Drude's, unscreened. All electrons are taken to have one mean free path λ, which isn't calculated. Correlations that make electrons heavier are left out."], "values": {"plasma_frequency_eV": 3.55, "rms_fermi_velocity_1e5_m_per_s": 4.48, "resistivity_times_mean_free_path_1e-16_ohm_m2": 18.4, "lowest_plasma_frequency_eV": 2.56, "highest_plasma_frequency_eV": 4.71, "resistivity_times_mean_free_path_along_best_axis_1e-16_ohm_m2": 11.6, "resistivity_times_mean_free_path_along_worst_axis_1e-16_ohm_m2": 30.4}, "structure": {"cell": {"a": 10.774, "b": 4.201, "c": 8.376, "beta": 103}, "sites": [["Sr", "2a", 0, 0, 0], ["Sr", "4i", 0.3783, 0, 0.6197], ["Ni", "4i", 0.0932, 0, 0.6477], ["Ni", "4i", 0.2467, 0, 0.9176], ["Zn", "4i", 0.3225, 0, 0.2152]], "relaxed_in": "r²SCAN", "starting_structure": "a calculated one from the Alexandria database"}, "ground_state": {"method": "r²SCAN", "program": "dft", "energy_above_hull_meV_per_atom": 33, "magnetic_order": "none"}, "notes_on_the_results": {"notes": ["The plasma frequency is 4.71 eV along b, 3.03 at 22° from [101] and 2.56 at 7° from [10−1], with a root mean square of 3.55. On their own k-mesh, these sums have 0.49 states per eV and atom at the Fermi level.", "The resistivity times λ is 11.6 × 10⁻¹⁶ Ω m² along b, 22.8 at 20° from [101] and 30.4 at 6° from [10−1], with a harmonic mean of 18.4."]}, "run_times": {"this_property": ["r²SCAN single point with band energies, 8 runs (9 atoms, 240 k-points): from 11 s (bands at 128 k-points) to 32 s (bands at 1,342 k-points) on 16 vCPUs (AMD EPYC), summing to 2.9 min.", "BoltzTraP2, band interpolation and Boltzmann transport, 4 runs (9 atoms, 5 bands): from 3 s (128 irreducible k-points) to 36 s (2,684 irreducible k-points) on 4 vCPUs (AMD EPYC), summing to 48 s.", "Together these used 50 vCPU-minutes."]}}